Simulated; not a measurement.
{"defect": "interstitial In", "place": "0.4 Å into the amorphous InGa₃Zn₂O₈ from interface 1, amorphous InGa₃Zn₂O₈ under amorphous HfO₂", "stack": "amorphous HfO₂ on amorphous InGa₃Zn₂O₈", "series": ["interstitial In in a stack of amorphous HfO₂ on amorphous InGa₃Zn₂O₈, by its depth at interface 1, amorphous InGa₃Zn₂O₈ under amorphous HfO₂"], "model": "The clean cell has 260 atoms and is 11.0 × 11.0 Å in the plane. It repeats 14 Å of amorphous InGa₃Zn₂O₈ and 12 Å of amorphous HfO₂, with no vacuum. The periodic stack has 14 Å of amorphous InGa₃Zn₂O₈ and 12 Å of amorphous HfO₂, with two abrupt interfaces and no hydrogen. Both glasses were melted and quenched together, with walls to keep their cations from mixing, on the learned potential NEP89, and then annealed on the learned potential PET-MAD, while a restraint kept the layers from polarising along the normal. This one was chosen from 8 that r²SCAN relaxed, by their energies, gaps, built-in fields and odd coordinations. It was quenched as InGaZnO₄, and Ga then replaced half of the In, evenly in depth and on the sites with fewer neighbours. r²SCAN aged it by keeping whichever of 601 local disturbances lowered it, and relaxed its atoms and its period at a fixed area. The glass rearranged on that replacement, with atoms moving by up to 2.3 Å, so a site may have other neighbours than in the InGaZnO₄ stack. It is one model of many possible local structures.", "method": "Plane-wave PAW DFT in our DFT code, with waves that fade out about a cutoff of 510 eV and end at 561, the one k-point (¼, ¼, ¼) and 0.01 eV of Gaussian smearing. The meta-GGA r²SCAN and the screened hybrid HSE06 each relaxed all the atoms, at a fixed lattice. The learned potential PET-MAD, which knows no charge, relaxed 76 starts near this site and proposed 30 forms. Rough neutral single points, and then the relaxed states' orbitals, suggested which charges could be stable with the Fermi level between about 0.0 and 4.5 eV on HSE06's scale below. No charge past ±4 was tried, nor past ±2 in a cell that differs from the clean one only by an O atom or an added H. r²SCAN relaxed the likeliest forms, and some that were built by rule, with the charge +3, +2, +1 or 0. In each charge that it held, it also relaxed any new form among the lowest two that another learned potential found from those forms and 32 or more distortions. That search had two rounds, whose starts and forms are counted together, repeats included. The second had more and other distortions, and handed up to twice as many forms to r²SCAN. HSE06 relaxed the lowest of them and further starts, with the charge +3, +2 or +1. Each charge's lowest state was then solved again, in every functional, with a free spin and a search for lower electronic states. A charge counts only if it stays at the defect. Its periodic images are removed by this study's own solution of Komsa and Pasquarello's model, with a Gaussian charge and a fitted dipole between layers of calculated permittivity, lined up at the far atoms. As a check, HSE06 relaxed each state again in a cell of twice the area, without that search. A layer's band edges are calculated apart, in the same functional on a k-mesh, and lined up by the potential at its inner atoms. They are the bulk material's, and lack a thin layer's confinement, though a monolayer's are those of the lone sheet. A crystal's have r²SCAN's shift from spin–orbit coupling, which nothing else has, and a glass's lie in the tails of its bands. No energy has vibrations or temperature.", "known_errors": "Against 10 measured levels of dangling bonds at Si and SiC under SiO₂, HSE06 was 0.58 eV off on average (28% of the gap). That failed our check, as it did no better between like cases than predicting no change. On Si its +1/0 levels were on average 0.31 eV too low (28%), and its 0/−1 levels 0.13 eV too high (12%). On SiC those of a C adatom over a second-layer C, which may not be the measured centre, were 2.01 eV too high (62%). Against 46 measured levels of main-group defects in bulk crystals, placed in the middle of such stacks' channels, HSE06 gave a value for 43, and was 0.13 eV off on average (7% of the gap). That missed our marks, but beat predicting no change between like cases. Against 24 measured levels of transition metals placed likewise, HSE06 was 0.18 eV off on average (13% of the gap). That passed our check. Against 9 measured levels in insulators, which are less surely assigned, HSE06 gave a value for 7, and was 0.54 eV off on average (8% of the insulator's calculated gap), mostly too low. That missed our marks, but beat predicting no change between like cases. Against 36 measured valence offsets at insulators, HSE06 was 0.73 eV off on average (36% of their size), mostly too low. That missed our marks, but beat predicting no change between like cases. HSE06's isotropic hyperfine couplings were a median of 22% from 9 measured ones. That missed our marks, but beat predicting no change between like cases. A 4×4 k-mesh moved r²SCAN's formation energies of seven defects by up to 0.03 eV (about 1%) in a stack on Si that is 12 Å wide, and a Si vacancy's by 0.18 eV (about 5%) in one of 11 Å. The search for forms had one round unless the method says two, and it can miss a lower one, above all in a glass. After one round, a harder search put some charge over 0.1 eV lower in r²SCAN in 18 of 70 random defects, by 0.55 eV on average (19% of those formation energies) and up to 1.3. After two, a third round did so in 8 of 50 others, by 0.47 eV on average (23% of those formation energies) and up to 1.0. A state with fewer than two unpaired electrons had our DFT code's light search for lower electronic states, and its standard one lowered none of 180 such states. In 139 defects, VASP's r²SCAN levels on the same structures differed by 0.02 eV on average (0.8% of the first layer's HSE06 gap).", "notes": ["A cell of twice the area moves HSE06's energy of charge +3 by -0.17 eV, so the values aren't converged to better than that.", "In a cell of twice the area, charge +2 didn't stay at the defect or gave no result, so it may be bound only by the small cell.", "A level within about 1 eV of an edge of amorphous InGa₃Zn₂O₈ may be that of a carrier which the glass traps by itself, beside the defect.", "In HSE06 the valence band of amorphous HfO₂ reaches into the gap of amorphous InGa₃Zn₂O₈, to 0.55 eV, so a level or a Fermi level under that lies in that band.", "At a level outside the gap of amorphous InGa₃Zn₂O₈, one of the two charges would in time give its carrier to those bands. It stays at the defect here, since this thin cell's gap is wider or its own atoms hold it."], "conventions": "Edges, levels and orbitals count from each functional's own valence edge of amorphous InGa₃Zn₂O₈, where that layer comes nearest to the defect. A formation energy has the Fermi level there, and exchanges atoms with tetragonal In. A solid element has its r²SCAN structure, a dense k-mesh, and no spin unless it's Cr, Mn, Fe, Co or Ni. A hybrid's energy for a metal is a doubtful zero, as the program often warned there of an unstable state, and its search lowered Co and Ni by 0.1 to 0.3 eV an atom. Atoms keep their numbers in the clean stack. The near atoms' places count from the defect's centre, with z across the layers. Each is at its periodic image nearest that, so a bond may cross the cell's edge. An IAO charge is an atom's charge in our DFT code's intrinsic atomic orbitals. A distortion includes any shift of whole layers against each other, which so small a cell can exaggerate.", "band_edges_eV": {"HSE06": {"amorphous InGa₃Zn₂O₈": {"valence": 0.0, "conduction": 2.86}, "amorphous HfO₂": {"valence": 0.55, "conduction": 6.1}}, "HISS": {"amorphous InGa₃Zn₂O₈": {"valence": 0.0, "conduction": 3.81}, "amorphous HfO₂": {"valence": 0.58, "conduction": 6.94}}, "TASK": {"amorphous InGa₃Zn₂O₈": {"valence": 0.0, "conduction": 2.71}, "amorphous HfO₂": {"valence": 0.41, "conduction": 5.73}}, "r²SCAN": {"amorphous InGa₃Zn₂O₈": {"valence": 0.0, "conduction": 1.71}, "amorphous HfO₂": {"valence": 0.44, "conduction": 4.88}}}, "lowest held charges as the Fermi level rises through the gap of amorphous InGa₃Zn₂O₈": {"HSE06": ["+3"], "HISS": ["+3"], "TASK": ["+3"], "r²SCAN": ["+3"]}, "charge_transition_levels": [{"charges": "+3/+2", "eV": {"HSE06": 4.0, "HISS": 4.71, "TASK": 3.63}, "against amorphous InGa₃Zn₂O₈": {"over the conduction edge": ["HSE06", "HISS", "TASK"]}, "in_HSE06": {"both_charges_can_be_the_lowest": false, "note": "The two charges differ in their bonds, so the distortion and any relaxation energy include that rebonding, which may have a barrier.", "from the edges of amorphous InGa₃Zn₂O₈, eV": {"over_valence": 4.0, "under_conduction": -1.14}, "from the edges of amorphous HfO₂, eV": {"over_valence": 3.45, "under_conduction": 2.1}, "at the fixed atoms of charge +2": {"vertical_level_eV": 2.57}}}, {"charges": "+3/+1", "eV": {"HSE06": 3.55, "HISS": 4.19, "TASK": 3.1, "r²SCAN": 2.69}, "against amorphous InGa₃Zn₂O₈": {"over the conduction edge": ["HSE06", "HISS", "TASK", "r²SCAN"]}, "in_HSE06": {"both_charges_can_be_the_lowest": true, "mass_weighted_distortion_angstrom_root_u": 24.0, "note": "The two charges differ in their bonds, so the distortion and any relaxation energy include that rebonding, which may have a barrier.", "from the edges of amorphous InGa₃Zn₂O₈, eV": {"over_valence": 3.55, "under_conduction": -0.69}, "from the edges of amorphous HfO₂, eV": {"over_valence": 3.01, "under_conduction": 2.55}, "eV in a cell of twice the area": 3.65}}, {"charges": "+2/+1", "eV": {"HSE06": 3.11, "HISS": 3.67, "TASK": 2.57}, "against amorphous InGa₃Zn₂O₈": {"over the conduction edge": ["HSE06"], "in the gap": ["HISS", "TASK"]}, "in_HSE06": {"both_charges_can_be_the_lowest": false, "note": "The two charges differ in their bonds, so the distortion and any relaxation energy include that rebonding, which may have a barrier.", "from the edges of amorphous InGa₃Zn₂O₈, eV": {"over_valence": 3.11, "under_conduction": -0.25}, "from the edges of amorphous HfO₂, eV": {"over_valence": 2.56, "under_conduction": 3.0}, "at the fixed atoms of charge +1": {"vertical_level_eV": 1.67, "relaxation_energy_eV": 1.44}}}], "U = E(q+1) + E(q−1) − 2E(q), in eV, by q": {"+2": {"HSE06": -0.89, "HISS": -1.04, "TASK": -1.06}}, "charge_states": [{"charge": "+3", "formation_energy_eV": {"HSE06": -9.26, "HISS": -11.16, "r²SCAN": -7.05}, "in_HSE06": {"net_spin_moment_mu_B": 0, "atoms": [{"atom": "In261", "bonds_angstrom": {"O85": 2.104, "O113": 2.124, "O117": 2.181, "O257": 2.186, "O227": 2.194}, "iao_charge": 1.16}, {"atom": "Zn57", "bonds_angstrom": {"O73": 1.909, "O237": 1.925, "O190": 2.088, "O193": 2.093}, "bond_angles_degrees": [78.0, 85.7, 91.5, 99.1, 110.6, 158.0], "iao_charge": 1.51, "iao_charge_in_the_clean_stack": 1.52}, {"atom": "O85", "bonds_angstrom": {"Ga21": 1.869, "Zn41": 2.002, "In261": 2.104}, "bond_angles_degrees": [94.7, 102.6, 111.0], "iao_charge": -0.93, "iao_charge_in_the_clean_stack": -1.11}, {"atom": "Zn60", "bonds_angstrom": {"O72": 1.945, "O82": 1.972, "O259": 1.984, "O213": 2.185}, "bond_angles_degrees": [78.7, 91.3, 103.1, 104.6, 109.8, 157.8], "iao_charge": 1.51, "iao_charge_in_the_clean_stack": 1.51}, {"atom": "O109", "bonds_angstrom": {"Hf171": 2.061, "Hf170": 2.106, "Hf147": 2.19}, "bond_angles_degrees": [100.9, 122.5, 125.9], "iao_charge": -0.83, "iao_charge_in_the_clean_stack": -0.94}, {"atom": "O64", "bonds_angstrom": {"Hf146": 2.069, "Hf173": 2.146, "Hf159": 2.204}, "bond_angles_degrees": [99.2, 102.3, 147.8], "iao_charge": -0.79, "iao_charge_in_the_clean_stack": -0.82}, {"atom": "Hf180", "bonds_angstrom": {"O199": 2.07, "O87": 2.081, "O139": 2.092, "O239": 2.115, "O246": 2.161, "O92": 2.171}, "iao_charge": 1.61, "iao_charge_in_the_clean_stack": 1.6}, {"atom": "O89", "bonds_angstrom": {"Hf172": 1.935, "Hf147": 1.977}, "bond_angles_degrees": [126.6], "iao_charge": -0.74, "iao_charge_in_the_clean_stack": -0.81}], "new_bonds_angstrom": {"Zn51–O95": 2.28, "Zn57–O190": 2.09, "Zn60–O213": 2.18, "O64–Hf173": 2.15, "O85–In261": 2.1, "O113–In261": 2.12, "O117–In261": 2.18, "Hf178–O242": 2.07, "O227–In261": 2.19, "O257–In261": 2.19}, "broken_bonds_angstrom": {"Zn57–O85": 2.67, "Zn60–O109": 2.61, "O64–Hf180": 2.98, "O89–Hf173": 3.11, "Hf172–O242": 3.31}, "largest_move_of_a_host_atom_angstrom": {"within 5 Å": 1.09, "beyond": 0.67}, "included_correction_for_periodic_images_eV": 0.36, "near_atoms_angstrom": {"In261": [0.07, -0.18, 0.11], "O85": [-0.14, 1.91, 0.15], "O227": [0.47, 0.53, -1.93], "O257": [-1.39, -1.76, -0.29], "O113": [1.71, -1.51, 0.36], "O117": [-0.34, -0.97, 2.1], "O191": [-2.49, 0.6, -1.28], "Zn41": [-2.12, 2.16, -0.07], "Ga21": [0.29, 2.67, -1.5], "Zn57": [1.92, 1.71, 1.83], "O237": [2.89, 1.37, 0.2], "Ga11": [-3.07, -0.95, -0.62], "Zn51": [-0.68, -2.67, -1.84], "Ga12": [1.95, -0.29, -2.67], "In26": [-1.37, 0.57, -3.07], "O193": [2.52, -0.22, 2.4], "O73": [0.41, 1.9, 2.98], "Hf146": [-1.47, 2.73, 3.17], "O213": [0.29, 4.5, -0.96], "Zn60": [2.26, 4.48, -0.02], "O72": [1.1, 4.69, 1.53], "O82": [3.38, 3.55, -1.35], "O190": [3.23, 2.11, 3.4], "O259": [3.06, -4.77, -0.5], "O239": [-0.32, 3.61, 4.81], "Hf170": [2.02, -5.15, 2.9], "Hf147": [4.58, -4.18, 1.03], "O64": [-2.9, 3.75, 4.25], "O109": [3.77, 5.05, 2.04], "O89": [-5.22, -3.41, 2.4], "Hf171": [4.87, 3.56, 2.94], "O139": [-1.58, -4.86, 4.5], "Hf159": [-4.03, 2.11, 5.21], "Hf173": [-2.96, -5.43, 3.11], "Hf172": [5.3, -2.91, 4.21], "O92": [-0.63, -3.88, 6.65], "Hf180": [-1.04, 5.04, 6.19], "O87": [0.89, 4.81, 6.95], "O199": [-1.37, 3.8, 7.81], "O246": [-2.91, -5.07, 6.81]}}, "change of HSE06's formation energy in a cell of twice the area, eV": -0.17}, {"charge": "+2", "formation_energy_eV": {"HSE06": -5.26, "HISS": -6.44}, "in_HSE06": {"net_spin_moment_mu_B": 1, "atoms": [{"atom": "In261", "bonds_angstrom": {"O113": 2.209, "O257": 2.297, "O117": 2.327, "O85": 2.329, "O227": 2.433}, "iao_charge": 0.84}, {"atom": "Zn57", "bonds_angstrom": {"O73": 1.917, "O237": 1.974, "O85": 2.019, "O72": 2.139}, "bond_angles_degrees": [92.1, 94.5, 100.3, 101.2, 119.3, 136.6], "iao_charge": 1.51, "iao_charge_in_the_clean_stack": 1.52}, {"atom": "O193", "bonds_angstrom": {"Hf178": 2.049, "Hf144": 2.081, "Hf179": 2.115}, "bond_angles_degrees": [101.5, 105.2, 116.2], "iao_charge": -0.74, "iao_charge_in_the_clean_stack": -0.83}, {"atom": "O64", "bonds_angstrom": {"Hf146": 2.068, "Hf173": 2.12, "Hf159": 2.274}, "bond_angles_degrees": [98.1, 100.0, 150.1], "iao_charge": -0.79, "iao_charge_in_the_clean_stack": -0.82}, {"atom": "Hf180", "bonds_angstrom": {"O199": 2.069, "O87": 2.077, "O139": 2.089, "O239": 2.103, "O92": 2.18, "O246": 2.195}, "iao_charge": 1.61, "iao_charge_in_the_clean_stack": 1.6}, {"atom": "O89", "bonds_angstrom": {"Hf147": 2.082, "Hf172": 2.164, "Hf174": 2.263}, "bond_angles_degrees": [96.8, 127.9, 135.0], "iao_charge": -0.82, "iao_charge_in_the_clean_stack": -0.81}, {"atom": "Hf173", "bonds_angstrom": {"O139": 2.022, "O136": 2.023, "O229": 2.083, "O64": 2.12, "O210": 2.216, "O243": 2.308}, "iao_charge": 1.55, "iao_charge_in_the_clean_stack": 1.55}, {"atom": "O109", "bonds_angstrom": {"Zn60": 1.924, "Hf171": 1.963, "Hf170": 2.072}, "bond_angles_degrees": [96.7, 119.9, 142.1], "iao_charge": -0.92, "iao_charge_in_the_clean_stack": -0.94}], "new_bonds_angstrom": {"Zn57–O72": 2.14, "O64–Hf173": 2.12, "O85–In261": 2.33, "O89–Hf174": 2.26, "O113–In261": 2.21, "O117–In261": 2.33, "O227–In261": 2.43, "O257–In261": 2.3}, "broken_bonds_angstrom": {"Zn57–O193": 3.0, "O64–Hf180": 2.88, "O89–Hf173": 3.04, "O109–Hf147": 3.26}, "largest_move_of_a_host_atom_angstrom": {"within 5 Å": 1.01, "beyond": 0.55}, "hirshfeld_spins": {"In261": 0.35, "O85": 0.1, "O257": 0.06, "O117": 0.05}, "hyperfine_couplings_MHz": [{"atom": "In261", "isotope": "In-115", "isotropic": 9636.3, "principal_values": [9623.9, 9631.1, 9653.9]}, {"atom": "O85", "isotope": "O-17", "isotropic": -148.6, "principal_values": [-178.2, -133.9, -133.6]}, {"atom": "O257", "isotope": "O-17", "isotropic": -77.4, "principal_values": [-95.6, -68.5, -68.1]}, {"atom": "O227", "isotope": "O-17", "isotropic": -84.0, "principal_values": [-93.2, -79.7, -79.1]}], "localised_orbitals": [{"eV": 2.96, "spin": "up", "filling": 1.0, "share_on_the_near_atoms": 0.77, "largest_shares": {"In261": 0.32, "O85": 0.1, "O257": 0.06, "O117": 0.06}}], "included_correction_for_periodic_images_eV": 0.2, "near_atoms_angstrom": {"In261": [-0.1, -0.15, 0.28], "O227": [0.41, 0.73, -1.93], "O85": [-0.13, 2.18, 0.13], "O113": [1.65, -1.48, 0.46], "O257": [-1.48, -1.9, -0.26], "O117": [-0.54, -1.17, 2.32], "O191": [-2.55, 0.65, -1.34], "Zn41": [-2.12, 2.18, -0.08], "Zn57": [1.46, 2.42, 1.36], "Zn51": [-0.53, -2.62, -1.73], "Ga12": [1.85, -0.16, -2.62], "Ga21": [0.23, 2.82, -1.55], "Ga11": [-3.02, -0.96, -0.7], "O237": [2.9, 1.63, 0.27], "In26": [-1.37, 0.63, -3.08], "O193": [2.4, -0.2, 2.47], "O73": [0.44, 1.91, 2.9], "Hf144": [3.44, -0.31, 0.67], "Hf178": [1.38, -1.97, 2.61], "Hf174": [-2.38, -2.24, 2.02], "Hf146": [-1.44, 2.67, 3.19], "O210": [-1.88, -4.14, 1.63], "O72": [1.27, 4.55, 1.46], "O229": [-1.41, 4.44, 2.02], "Zn60": [2.86, 4.55, 0.19], "Hf179": [3.98, 0.08, 3.85], "O89": [-4.48, -3.08, 2.23], "O239": [-0.28, 3.5, 4.83], "O109": [3.68, 4.44, 1.93], "O64": [-2.85, 3.73, 4.26], "Hf147": [5.09, -3.81, 0.9], "Hf170": [2.39, -5.27, 2.9], "Hf171": [4.96, 3.37, 2.97], "O139": [-1.54, -4.88, 4.5], "Hf159": [-3.98, 2.01, 5.23], "Hf173": [-2.85, 5.5, 3.09], "O136": [-4.54, 4.77, 2.23], "Hf172": [5.27, -3.1, 3.99], "O243": [-4.08, -4.29, 4.62], "O92": [-0.65, -3.98, 6.67], "Hf180": [-1.05, 4.94, 6.16], "O87": [0.86, 4.74, 6.95], "O199": [-1.39, 3.74, 7.81], "O246": [-2.94, -5.13, 6.78]}}}, {"charge": "+1", "formation_energy_eV": {"HSE06": -2.15, "HISS": -2.77, "r²SCAN": -1.68}, "in_HSE06": {"net_spin_moment_mu_B": 0, "atoms": [{"atom": "In261", "bonds_angstrom": {"O85": 2.26, "O227": 2.374, "Zn51": 3.035}, "bond_angles_degrees": [69.1, 85.3, 149.1], "iao_charge": 0.43}, {"atom": "Zn57", "bonds_angstrom": {"O73": 1.914, "O237": 1.965, "O85": 2.026, "O72": 2.159}, "bond_angles_degrees": [91.0, 94.0, 99.2, 102.5, 121.1, 135.5], "iao_charge": 1.51, "iao_charge_in_the_clean_stack": 1.52}, {"atom": "O193", "bonds_angstrom": {"Hf178": 2.065, "Hf179": 2.101, "Hf144": 2.106}, "bond_angles_degrees": [99.9, 103.2, 116.3], "iao_charge": -0.75, "iao_charge_in_the_clean_stack": -0.83}, {"atom": "O64", "bonds_angstrom": {"Hf146": 2.073, "Hf173": 2.139, "Hf159": 2.239}, "bond_angles_degrees": [97.9, 100.1, 148.9], "iao_charge": -0.8, "iao_charge_in_the_clean_stack": -0.82}, {"atom": "Hf180", "bonds_angstrom": {"O199": 2.065, "O139": 2.065, "O87": 2.076, "O239": 2.104, "O92": 2.176, "O246": 2.213}, "iao_charge": 1.6, "iao_charge_in_the_clean_stack": 1.6}, {"atom": "O89", "bonds_angstrom": {"Hf147": 2.081, "Hf172": 2.14, "Hf174": 2.263}, "bond_angles_degrees": [97.7, 129.8, 131.9], "iao_charge": -0.82, "iao_charge_in_the_clean_stack": -0.81}, {"atom": "Hf173", "bonds_angstrom": {"O136": 2.02, "O139": 2.025, "O229": 2.11, "O210": 2.121, "O64": 2.139, "O243": 2.292}, "iao_charge": 1.54, "iao_charge_in_the_clean_stack": 1.55}, {"atom": "O109", "bonds_angstrom": {"Zn60": 1.922, "Hf171": 1.965, "Hf170": 2.073}, "bond_angles_degrees": [95.8, 120.7, 142.2], "iao_charge": -0.92, "iao_charge_in_the_clean_stack": -0.94}], "new_bonds_angstrom": {"Zn51–In261": 3.04, "Zn57–O72": 2.16, "O64–Hf173": 2.14, "O85–In261": 2.26, "O89–Hf174": 2.26, "O227–In261": 2.37}, "broken_bonds_angstrom": {"Zn57–O193": 2.98, "O64–Hf180": 2.85, "O89–Hf173": 3.04, "O109–Hf147": 3.3}, "largest_move_of_a_host_atom_angstrom": {"within 5 Å": 0.97, "beyond": 0.56}, "localised_orbitals": [{"eV": 2.1, "spin": "both", "filling": 1.0, "share_on_the_near_atoms": 0.88, "largest_shares": {"In261": 0.41, "O113": 0.07, "O227": 0.07, "O85": 0.07}}], "included_correction_for_periodic_images_eV": 0.05, "near_atoms_angstrom": {"In261": [0.0, 0.0, 0.0], "O85": [-0.1, 2.26, 0.07], "O227": [0.51, 0.93, -2.12], "O191": [-2.2, 0.52, -1.17], "O117": [-0.56, -1.27, 2.43], "O257": [-1.78, -2.37, -0.16], "O113": [2.15, -1.95, 0.68], "Zn51": [-0.46, -2.58, -1.52], "Zn41": [-2.08, 2.24, -0.05], "Zn57": [1.48, 2.38, 1.33], "Ga11": [-2.94, -1.04, -0.65], "Ga12": [1.9, -0.13, -2.63], "O237": [2.92, 1.54, 0.29], "Ga21": [0.23, 2.91, -1.62], "In26": [-1.35, 0.66, -3.1], "O193": [2.39, -0.21, 2.48], "O73": [0.45, 1.91, 2.87], "Hf178": [1.35, -1.99, 2.59], "Hf144": [3.5, -0.41, 0.7], "Hf174": [-2.37, -2.3, 2.01], "Hf146": [-1.42, 2.62, 3.21], "O72": [1.28, 4.53, 1.43], "O210": [-1.9, -4.24, 1.75], "O229": [-1.4, 4.37, 2.03], "Zn60": [2.87, 4.58, 0.21], "Hf179": [3.96, 0.03, 3.85], "O89": [-4.46, -3.11, 2.26], "O239": [-0.26, 3.46, 4.84], "O109": [3.69, 4.43, 1.94], "O64": [-2.84, 3.67, 4.3], "Hf147": [5.13, -3.79, 0.89], "Hf170": [2.38, -5.28, 2.9], "Hf171": [4.95, 3.33, 2.97], "Hf159": [-3.96, 1.97, 5.23], "O139": [-1.55, -4.93, 4.52], "Hf173": [-2.86, 5.45, 3.11], "O136": [-4.52, 4.72, 2.23], "Hf172": [5.27, -3.12, 3.99], "O243": [-4.08, -4.34, 4.62], "O92": [-0.65, -4.03, 6.68], "Hf180": [-1.05, 4.9, 6.15], "O87": [0.86, 4.71, 6.95], "O199": [-1.4, 3.72, 7.81], "O246": [-2.95, -5.16, 6.8]}}, "change of HSE06's formation energy in a cell of twice the area, eV": 0.03, "higher_forms_without_the_electronic_search": {"r²SCAN": [{"eV_higher": 0.26, "net_spin_moment_mu_B": 0, "new_bonds_angstrom": {"Zn57–In261": 2.83, "O113–In261": 2.46, "O117–In261": 2.39, "Hf178–O242": 2.41, "O257–In261": 2.41}, "broken_bonds_angstrom": {"Zn57–O193": 2.96}}, {"eV_higher": 1.31, "net_spin_moment_mu_B": 0, "new_bonds_angstrom": {"Ga11–O195": 1.9, "Zn51–In261": 2.54, "Zn60–O213": 2.03, "O64–Hf173": 2.1, "O85–In261": 2.25, "O89–Hf174": 2.36, "O113–In261": 2.31, "O136–Hf147": 2.57, "Hf161–O257": 2.2, "Hf178–O257": 2.18, "O191–In261": 2.4, "O227–In261": 2.29, "O257–In261": 2.49}, "broken_bonds_angstrom": {"Ga2–O91": 2.76, "Ga2–O195": 2.77, "Ga11–O257": 3.99, "Zn51–O196": 2.44, "Zn51–O257": 2.89, "O89–Hf173": 3.14, "O97–Hf178": 2.89, "O109–Hf147": 3.16, "Hf161–O213": 3.29}}]}}], "charges_tried_and_not_held": {"r²SCAN": {"+2": "an electron lay in the stack's own empty states, wholly or in part", "0": "an electron lay in the stack's own empty states, wholly or in part"}}, "agreement_of_the_functionals": {"formation_energies_of_one_sign": "3 of 3"}, "run_times": ["r²SCAN relaxation in our DFT code (260 atoms): 227 s on 16 vCPUs (AMD EPYC).", "search of the defect's forms with the learned potential PET-MAD, 2 runs (261 atoms): 592 to 668 s each on 16 vCPUs (AMD EPYC).", "r²SCAN single point with a search for lower states in our DFT code (260 atoms): 201 s on 32 vCPUs (AMD EPYC).", "r²SCAN rough single points on the proposed forms in our DFT code, 4 runs (261 atoms): 181 to 411 s each on 16 vCPUs (AMD EPYC 9755, Intel Xeon 6975P-C, Intel Xeon Platinum 8375C).", "r²SCAN relaxation in our DFT code, 26 runs (260 to 261 atoms): 15 to 42 s each on one H100.", "relaxations with a learned potential, and not DFT, 4 runs (261 atoms): 12 to 20 s each on one shared H100.", "r²SCAN single point with a search for lower states in our DFT code, 2 runs (261 atoms): 18 to 24 s each on one H100.", "HSE06 relaxation in our DFT code (260 atoms): 405 s on 32 vCPUs (AMD EPYC).", "HSE06 single point with a search for lower states in our DFT code (260 atoms): 1,134 s on 32 vCPUs (AMD EPYC).", "HSE06 relaxation in our DFT code, 7 runs (261 to 521 atoms): 27 to 261 s each on one H100.", "HSE06 single point with a search for lower states in our DFT code, 5 runs (261 atoms): 59 to 72 s each on one H100.", "HISS single point with a search for lower states in our DFT code, 3 runs (261 atoms): 72 to 104 s each on one H100.", "HISS single point with a search for lower states in our DFT code (260 atoms): 1,857 s on 32 vCPUs (Intel Xeon).", "TASK single point with a search for lower states in our DFT code, 3 runs (261 atoms): 18 to 37 s each on one H100.", "TASK single point with a search for lower states in our DFT code (260 atoms): 219 s on 32 vCPUs (AMD EPYC).", "HSE06 relaxation in our DFT code (520 atoms): 54 s on one H200."]}